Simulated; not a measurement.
{"formula": "RbBiS2", "space_group": "R-3m", "property": "Seebeck coefficient against doping and temperature", "of": {"carriers": "electrons"}, "method": {"name": "Boltzmann equation at a constant relaxation time, on r²SCAN's bands with spin–orbit coupling and without rVV10", "program": "The DFT code and BoltzTraP2 26.3.1", "known_error": "In our only tests with gaps over 1 eV in r²SCAN, on three oxides and TiCoSb, whose gaps reach 2.2 eV, it fell short of all 14 measured coefficients, typically by a third."}, "notes": ["BoltzTraP2 interpolated the bands from 479 k-points that symmetry leaves distinct, and misses further points near the edges by about 1 meV.", "Each mass is that of one parabolic band with as many electrons and the same conductivity or Seebeck coefficient. Those are of the electrons alone, and count the undoped crystal's own among them.", "While one sign of carrier conducts, the coefficient depends on how the relaxation time changes with energy, and not on its length. The second set of values has scattering in proportion to the density of states, which in doped crystals missed measurements by more, nearly always falling short, and sometimes had the wrong sign.", "The highest power factor is sought among the dopings of 10¹⁷ to 10²¹ per cm³ that give the coefficient the carriers' own sign, and leave the Fermi level within 0.5 eV of the gap.", "Doping only moves the Fermi level in the static crystal's bands, which is crude at 10²¹ per cm³. Phonon drag and polarons are left out, and whether the crystal can be so doped or so heated isn't calculated.", "The remaining notes are on the crystal's structure and ground state.", "Without spin–orbit coupling, the gap in r²SCAN+rVV10 of a compound of Pb, Bi or Po can be far wider than the real one, as it is in PbTe and Bi₂Te₃.", "With spin–orbit coupling a gap in r²SCAN+rVV10 is usually too narrow, so it needn't be nearer the real one than the gap without."], "caution": "Some of these results are doubtful; see the notes after them.", "values": {"net_doping_per_cm3": [1e+18, 1e+19, 1e+20, 1e+21], "seebeck_coefficient_microvolt_per_K": {"300 K": [-392, -205, -75, null], "600 K": [-495, -301, -131, null], "900 K": [-535, -355, -171, null]}, "seebeck_coefficient_with_scattering_by_density_of_states_microvolt_per_K": {"300 K": [-327, -145, -30, null], "600 K": [-424, -231, -77, null], "900 K": [-481, -289, -116, null]}, "seebeck_coefficient_by_axis_microvolt_per_K": {"a": {"300 K": [-393, -206, -77, null], "600 K": [-498, -303, -133, null], "900 K": [-538, -357, -173, null]}, "c": {"300 K": [-370, -180, -18, null], "600 K": [-439, -242, -51, null], "900 K": [-454, -282, -90, null]}}, "conductivity_over_relaxation_time_1e18_per_ohm_m_s": {"300 K": [0.083, 0.81, 6.7, null], "600 K": [0.071, 0.7, 6.1, null], "900 K": [0.065, 0.61, 5.6, null]}, "conductivity_over_relaxation_time_by_axis_1e18_per_ohm_m_s": {"a": {"300 K": [0.12, 1.1, 9.7, null], "600 K": [0.1, 1.0, 9.0, null], "900 K": [0.095, 0.9, 8.2, null]}, "c": {"300 K": [0.013, 0.13, 0.61, null], "600 K": [0.0086, 0.081, 0.45, null], "900 K": [0.0058, 0.053, 0.34, null]}}, "undoped_seebeck_coefficient_microvolt_per_K": {"900 K": -395}, "undoped_seebeck_coefficient_with_scattering_by_density_of_states_microvolt_per_K": {"900 K": -615}, "undoped_seebeck_coefficient_by_axis_microvolt_per_K": {"a": {"900 K": -403}, "c": {"900 K": -173}}, "undoped_conductivity_over_relaxation_time_1e18_per_ohm_m_s": {"900 K": 0.015}, "undoped_conductivity_over_relaxation_time_by_axis_1e18_per_ohm_m_s": {"a": {"900 K": 0.022}, "c": {"900 K": 0.0015}}, "undoped_carriers_of_each_sign_per_cm3": {"900 K": 2e+17}, "fermi_level_above_the_conduction_band_bottom_eV": {"300 K": [-0.05, 0.02, 0.14, null], "600 K": [-0.17, -0.04, 0.12, null], "900 K": [-0.3, -0.12, 0.09, null]}, "conductivity_mass_in_electron_masses": {"300 K": [0.34, 0.35, 0.42, null], "600 K": [0.4, 0.4, 0.46, null], "900 K": [0.45, 0.46, 0.51, null]}, "seebeck_mass_in_electron_masses": {"300 K": [0.45, 0.47, 0.56, null], "600 K": [0.51, 0.51, 0.55, null], "900 K": [0.52, 0.53, 0.54, null]}, "highest_power_factor_over_relaxation_time_1e10_W_per_m_K2_s": {"300 K": 4.0, "600 K": 11, "900 K": 16}, "doping_at_that_power_factor_per_cm3": {"300 K": 4e+19, "600 K": 8e+19, "900 K": 1e+20}, "seebeck_coefficient_at_that_power_factor_microvolt_per_K": {"300 K": -112, "600 K": -146, "900 K": -160}, "gap_of_these_bands_eV": 1.19}, "structure": {"cell": {"a": 4.131, "c": 23.009}, "sites": [["Rb", "3a", 0, 0, 0], ["Bi", "3b", 0, 0, 0.5], ["S", "6c", 0, 0, 0.2345]], "relaxed_in": "r²SCAN+rVV10", "starting_structure": "a calculated one from the Materials Project"}, "ground_state": {"method": "r²SCAN+rVV10", "program": "dft", "energy_above_hull_meV_per_atom": 0, "magnetic_order": "none"}, "notes_on_the_results": {"notes": ["The undoped crystal's own electrons and holes change the coefficient by 10 μV/K or more up to 10¹⁸ per cm³ at 900 K, and the second set's often at heavier doping and lower temperature too. Those values hang on the gap, and on giving electrons and holes the same relaxation time. r²SCAN usually makes a gap too narrow. HSE06 gives these bands a gap of 1.49 eV.", "The bands have a gap of 1.19 eV, against a gap of 1.72 eV without spin–orbit coupling.", "Within 0.3 eV of their bottom, the conduction bands have minima at the zone-boundary point k = (0, 0, 1.5) (one valley). Here k is in the reciprocal axes of the conventional cell. Valleys with a barrier of under 15 meV between them count as one.", "The undoped values hang on the gap, and the coefficient above all on the assumption that electrons and holes have the same relaxation time. At 300 and 600 K the gap is too wide for the sums to give them.", "A null Seebeck coefficient at one doping is where the Fermi level would lie over 0.5 eV beyond the gap, which wasn't calculated.", "The values without an axis are for grains of all orientations side by side. It can conduct under 5% as well along c as it does at best, so the coefficient there is of little use, and a few carriers of the other sign can set it.", "The remaining notes are on the crystal's structure and ground state.", "Learned potentials relaxed some other structures of this formula and put them higher, and DFT didn't calculate them, so one may still be lower."]}, "run_times": {"this_property": ["r²SCAN single point, 2 runs (4 atoms): 6 s (100 k-points) and 7 s (392 k-points) on 4 vCPUs (AMD EPYC).", "r²SCAN single point with band energies, 2 runs (4 atoms, 100 k-points): 7 s (bands at 66 k-points) and 8 s (bands at 69 k-points) on 4 vCPUs (AMD EPYC).", "r²SCAN+SOC single point with band energies (4 atoms, 100 k-points, bands at 48 k-points): 15 s on 4 vCPUs (Intel Xeon).", "r²SCAN+SOC single point with band energies, 2 runs (4 atoms, 100 k-points): 16 s (bands at 229 k-points) and 20 s (bands at 242 k-points) on 16 vCPUs (Intel Xeon).", "BoltzTraP2, band interpolation and Boltzmann transport (4 atoms, 6 bands, 479 irreducible k-points): 8 s on 4 vCPUs (AMD EPYC).", "BoltzTraP2, band interpolation and search for valleys (4 atoms, 6 bands, 479 irreducible k-points): 5 s on 4 vCPUs (AMD EPYC).", "Together these used 13 vCPU-minutes."]}}